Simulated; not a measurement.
{"material": "amorphous Al₀.₆Ca₀.₄O₁.₃ on GaN", "family": "amorphous insulators on GaN and silicon carbide", "design": {"channel": "GaN", "host": "Al", "guest": "Ca", "share": 0.4, "nitrogen": 0}, "what": "band alignment of amorphous Al₀.₆Ca₀.₄O₁.₃ on GaN(0001)", "method": "The line-up is the mean of 10 stacks in r²SCAN, and the insulator's edges are the median of 6 vibrating cells in dielectric-dependent PBE0. All were quenched with the learned potential PET-MAD. The channel's edges are HSE06's, with spin–orbit coupling. The code is our DFT code, but for the channel's lattice and spin–orbit shift and the permittivity, which are VASP's. The interfaces are abrupt, with no interlayer. A stack has a gap if r²SCAN gives it over 0.3 eV at its one k-point. The others are averaged in, and the barriers are unsound if they are the majority. VASP is version 6.6.1, in our patched build r9 for the channel, and our patched build r10 for the permittivity. Stacks and cells of the glass are tested by their structures, with limits of our own, and those that fail are left out of the means. A stack fails if no chain of bonds leads through its insulator, if it holds a molecule of N₂, or if it partly crystallised. A cell of the glass fails for either of the last two reasons, and also counts as partly crystallised if neighbouring cations' bond-order vectors q₆ overlap by over 0.5 on average. One with a bond between two anions is also run in r²SCAN on 2×2×2 k-points, and fails unless it has a gap of at least 0.5 eV there. Any that fail several tests are counted under only one. The method's own check against measurements was made without these tests. PET-MAD gives forces in two ways, as the gradient of its energy and by a quicker direct prediction, which needn't agree with it. The glass alone was quenched with the gradient. The stacks, and the glasses in the method's own check against measurements, were quenched with the direct forces. On average, the middles of the stacks' films are 90% as dense as the glass. The optical permittivity is from r²SCAN in VASP.", "check_against_measurements": {"summary": "Barriers for holes were compared with 18 photoemission values from three groups, mostly of simple oxides on GaN. A change of insulator within one group's values was 0.63 eV off, against 1.03 eV for predicting no change, but among the metal oxides alone it was hardly better than predicting no change. Barriers for electrons failed the same check (1.6 eV off, no better than no change), and oxynitrides, the interface's own dipole and the other properties are unchecked.", "properties": {"barrier for holes": {"bar": "missed, with an error in a change of 0.63 eV, where 0.5 was allowed and predicting no change gives 1.03", "least_change_taken_as_resolved": "0.65 eV"}}, "failed": {"barrier for electrons": "an error in a change of 1.63 eV, against a bar of 0.50 and 1.60 for predicting no change"}}, "known_limit": "Against 12 measured cases on GaN and SiC, ten of this method's conduction edges were within about 0.8 eV, as often high as low. MgO's was about 3 eV too low, and that of an oxide of Al and Ti 1.5 eV too high. So a change in the barrier for electrons between insulators was no better than predicting none.", "caveats": ["By our own rule, a cell is partly crystallised if its cations' strongest Bragg peak is over half a perfect crystal's. Glassy ones have 0.15 to 0.4 of it, and some lie between.", "The hybrid's gaps of these glasses can miss those of real films by about 2 eV either way. Silica's is 9.9 eV against a measured 8.9 (Afanas'ev and Stesmans, 2000), and MgO's barriers on GaN are 2.3 eV for holes and 0.1 for electrons, against a measured 1.2 and 2.8 (Supardan and colleagues, 2019)."], "against_photoemission": "This very pair wasn't compared. In the check's Al₂O₃ on GaN, the insulator's conduction edge over the channel's valence edge is 0.13 eV above the median of 3 series of measurements (whose values span 0.8 eV), and the barrier for holes is within 0.1 eV of the median of 2 series of measurements (whose values span 0.8 eV). In the check's Al₀.₆₄Ti₀.₃₆O₁.₆₈ on GaN, the insulator's conduction edge over the channel's valence edge is 1.55 eV above one group's measured value, and the barrier for holes is 0.66 eV above one group's measured value. This design may miss by another amount.", "percent_of_stacks_with_a_gap": 100.0, "channel_gap_ev": 3.154, "values": {"electron_barrier_ev": 2.062, "hole_barrier_ev": 1.279, "insulator_gap_ev": 6.494, "density_g_cm3": 2.822, "optical_permittivity": 2.763}, "standard_errors_of_sampling": {"electron_barrier_ev": 0.182, "hole_barrier_ev": 0.179, "insulator_gap_ev": 0.095, "density_g_cm3": 0.026, "optical_permittivity": 0.019}, "tests_of_the_structures": {"stacks": {"calculated": 10, "passed": 10}, "cells_of_the_glass": {"calculated": 6, "passed": 6}}, "definitions": "The barrier for holes is the channel's valence edge less the insulator's, and that for electrons is the insulator's conduction edge less the channel's. By our own rule, the glass's valence edge passes over one filled level for every 20 anions, which in oxides usually puts it 0.2 to 0.7 eV under the highest, and with nitrogen can put it further. Its conduction edge passes over up to as many empty levels that are spread over fewer than ten atoms.", "run_times": ["r²SCAN and HSE06 on the channel's crystal in our DFT code (4 atoms): 11 s on 16 vCPUs (Intel Xeon).", "melt and quench of the insulator on the channel with PET-MAD, 10 runs (299 atoms): 815 to 3,025 s each on 16 vCPUs (AMD EPYC, Intel Xeon).", "r²SCAN relaxation of the stack in our DFT code, 10 runs (389 atoms): 316 to 1,166 s each on 16 vCPUs (AMD EPYC, Intel Xeon).", "melt, quench and vibrations of the glass with PET-MAD, on its energy's gradient, 6 runs (115 atoms): 3,771 to 4,023 s each on 4 vCPUs (AMD EPYC).", "r²SCAN relaxation of the glass in our DFT code, 6 runs (115 atoms): 104 to 429 s each on 16 vCPUs (AMD EPYC, Intel Xeon).", "levels of the glass in our DFT code, once with HSE06 and twice with dielectric-dependent PBE0, 6 runs (115 atoms): 161 to 285 s each on 16 vCPUs (AMD EPYC, Intel Xeon)."]}